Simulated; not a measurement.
{"formula": "Rb3CrBr6", "space_group": "R-3c", "property": "band gap and magnetic moments under pressure", "method": {"name": "r²SCAN+U+rVV10 (U = 1 eV on Cr), from cells of slightly less and more volume with the shape and atoms relaxed, at 0 K", "program": "dft", "known_error": "In our tests of r²SCAN on nine mostly stiff crystals without moments, the gap's dE/d ln V was on average 1.0 eV from the measured one and its dE/dP 7 meV per GPa, though a soft crystal's error per GPa can be many times that, and those tests say nothing of a magnet's slopes."}, "notes": ["The remaining notes are on the crystal's structure and ground state.", "In our tests on five chlorides and bromides, the gap in r²SCAN with a U was up to 1.5 eV too narrow.", "r²SCAN+U+rVV10 can choose the wrong magnetic order, or give one to a crystal that really has none."], "caution": "Some of these results are doubtful; see the notes after them.", "values": {"gap_slope_with_pressure_meV_per_GPa": -6.8, "gap_slope_with_log_volume_eV": 0.07, "least_direct_gap_slope_with_log_volume_eV": -0.01, "log_moment_slope_with_log_volume": 0.06, "hydrostatic_bulk_modulus_GPa": 10.2}, "structure": {"cell": {"a": 12.679, "c": 15.073}, "sites": [["Rb", "18e", 0.3671, 0, 0.25], ["Cr", "6b", 0, 0, 0], ["Br", "36f", 0.0214, 0.1716, 0.4008]], "relaxed_in": "r²SCAN+U+rVV10 (U = 1 eV on Cr)", "starting_structure": "a calculated one from the Alexandria database"}, "ground_state": {"method": "r²SCAN+U+rVV10", "program": "dft", "energy_above_hull_meV_per_atom": 18, "band_gap_eV": 2.24, "magnetic_order": "ferromagnetic", "kind_of_order_is_decided_in_this_method": false}, "notes_on_the_results": {"notes": ["With 2% less and more volume (steps of 0.02 in ln V), and the shape and atoms relaxed, in the same magnetic order, the pressure changes by +0.22 and −0.19 GPa, which is a bulk modulus of 10.2 GPa. Each 1% of volume changes a by 0.05% and c by 0.90%.", "The r²SCAN+U+rVV10 gap changes by −2 meV when squeezed and by +1 meV when stretched, so dE/d ln V is 0.07 eV and dE/dP is −6.8 meV per GPa.", "The least direct gap changes by 0 meV when squeezed and by 0 meV when stretched, so its dE/d ln V is −0.01 eV and its dE/dP is 0.9 meV per GPa.", "The integral of the spin density's size, which is 0.37 μB per atom, changes by −0.12% when squeezed and by +0.11% when stretched, so d ln m/d ln V is 0.06. The net moment doesn't change.", "A slope of under 1 eV in the volume is within the method's error, so even its sign is unsure.", "The remaining notes are on the crystal's structure and ground state.", "The magnetic order is undecided, since the lowest states are too close to rank with confidence. The spins lie 7.5 Å or more apart and hardly couple, so they would be paramagnetic at all but the lowest temperatures."]}, "run_times": {"this_property": ["r²SCAN+U+rVV10 relaxation in a fixed cell, 5 runs (20 atoms, 54 k-points, spin-polarised): from 19 s (1 step) to 41 s (4 steps) on 16 vCPUs (Intel Xeon), summing to 2.5 min.", "r²SCAN+U+rVV10 single point with band energies, 3 runs (20 atoms, 54 k-points, bands at 9 k-points, spin-polarised): 18 to 41 s each on 16 vCPUs (Intel Xeon), summing to 85 s.", "Together these used 62 vCPU-minutes."]}}